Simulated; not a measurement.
{"material": "amorphous Sr₀.₉Nb₀.₁O₁.₁₅ on GaP", "family": "amorphous insulators on silicon, germanium and other cubic channels", "design": {"channel": "GaP", "host": "Sr", "guest": "Nb", "share": 0.1, "nitrogen": 0}, "what": "one periodic stack of amorphous Sr₀.₉Nb₀.₁O₁.₁₅ and GaP(001), with two interfaces", "formula": "Ga48Nb6Sr49O76P40", "method": "A stack is periodic, with two abrupt interfaces on GaP(001), and has no native oxide, interlayer, hydrogen or fixed charge. Both of the channel's faces end in Ga. The insulator has just enough extra anions to take the electrons of the faces' cut bonds. The insulator was melted and quenched between the faces by the learned potential PET-MAD, with every mass set to 25 u, under restraints that keep the channel whole, its back bonds free of anions, the anions apart and the film unpolarised. Then r²SCAN relaxed it for up to about eight steps at one k-point, with the channel's inner planes held, and lined up the two sides by the potentials at their atoms. The insulator's edges are medians over 6 cells of the glass alone, which PET-MAD quenched and r²SCAN relaxed. They are from PBE0 with 1/ε∞ of exact exchange, in one snapshot of PET-MAD's zero-point and 300 K vibrations. The channel's edges are HSE06's at r²SCAN's lattice, with the valence edge raised as spin–orbit coupling raises r²SCAN's. The code is our DFT code, but for the channel's lattice and spin–orbit shift and the glass's ε∞, which are VASP's.", "check_against_measurements": {"summary": "This method failed its check, against internal photoemission from one group on 12 channels and photoemission from seven groups on silicon. Between channels, a change in the insulator's conduction edge over the channel's valence edge was 0.68 eV off (root mean square), where 0.5 was allowed and predicting no change gives 0.70. A change of insulator was 0.69 eV off for electrons, against 0.64, and 0.87 for holes, against 0.92. Without silica, both were about twice as far off as predicting no change. Against internal photoemission, the conduction edges of insulators other than silica lay 0.5 eV too low on silicon, on average, and 0.5 eV too high on germanium. Barriers for holes were 0.7 eV too high on average, and Al₂O₃'s and HfO₂'s on silicon 0.9 to 2.3 eV too high. Nine of the alloy channels weren't compared, SiGe among them. The channel's gap, which the barrier for electrons subtracts, is unchecked, as are the density, the permittivity and the bonds.", "properties": {}}, "caveats": ["The potential feels no long-range field, and it sets where the ions near the interface end up, and so the interface's dipole. Melting eight pairs again in r²SCAN moved their mean barriers by up to 0.7 eV, and the standard errors leave that out.", "A stack has a gap if r²SCAN gives it over 0.3 eV at its one k-point. The others are averaged in, and the mean is unsound if they are the majority.", "By our own rule, a cell is partly crystallised if its cations' strongest Bragg peak is over half a perfect crystal's. Glassy ones have 0.15 to 0.4 of it, and some lie between.", "The hybrid's gaps of these glasses can miss those of real films by about 2 eV either way. Silica's is 9.9 eV against a measured 8.9 (Afanas'ev and Stesmans, 2000)."], "this_stack": {"electron_barrier_ev": 0.677, "hole_barrier_ev": 1.49, "r2scan_gap_at_one_k_point_ev": 1.931}, "mean_of_all_stacks": {"electron_barrier_ev": 0.471, "hole_barrier_ev": 1.696, "percent_with_a_gap": 100.0}, "partly_crystallised": false, "strongest_bragg_peak_of_the_cations": 0.263, "mean_atom_of_the_channel_faces": {"bonds_to_insulator_anions": 1.938, "bonds_to_insulator_cations": 0.0, "bonds_along_the_face": 0.0, "share_with_under_four_bonds": 0.062}, "largest_force_left_ev_angstrom": 0.092, "quench_ps": 13.8, "structure_from_learned_potential": {"lattice_angstrom": [[10.9, 0.0, 0.0], [0.0, 10.9, 0.0], [0.0, 0.0, 36.629]], "sites_fractional": [["Ga", 0.9927, 0.989, 0.3673], ["Ga", 0.2076, 0.2099, 0.3746], ["Ga", 0.0106, 0.5077, 0.3695], ["Ga", 0.2374, 0.7373, 0.3679], ["Ga", 0.4552, 0.9638, 0.3734], ["Ga", 0.7988, 0.2917, 0.3761], ["Ga", 0.543, 0.5421, 0.3757], ["Ga", 0.7649, 0.7572, 0.3688], ["P", 0.1277, 0.3679, 0.3357], ["P", 0.3673, 0.1211, 0.3375], ["P", 0.122, 0.8698, 0.3319], ["P", 0.3817, 0.6189, 0.3362], ["P", 0.6366, 0.3833, 0.3392], ["P", 0.8717, 0.1311, 0.336], ["P", 0.6215, 0.88, 0.3368], ["P", 0.8792, 0.6253, 0.3329], ["Ga", 0.0, 0.2504, 0.2975], ["Ga", 0.2494, 0.9996, 0.297], ["Ga", 0.9988, 0.7486, 0.2956], ["Ga", 0.2534, 0.4955, 0.2985], ["Ga", 0.5023, 0.2525, 0.3003], ["Ga", 0.7466, 0.0038, 0.2984], ["Ga", 0.4998, 0.75, 0.2982], ["Ga", 0.7503, 0.5005, 0.2972], ["P", 0.125, 0.125, 0.2604], ["P", 0.375, 0.375, 0.2604], ["P", 0.125, 0.625, 0.2604], ["P", 0.375, 0.875, 0.2604], ["P", 0.625, 0.125, 0.2604], ["P", 0.875, 0.375, 0.2604], ["P", 0.625, 0.625, 0.2604], ["P", 0.875, 0.875, 0.2604], ["Ga", 0.0, 0.0, 0.2232], ["Ga", 0.25, 0.25, 0.2232], ["Ga", 0.0, 0.5, 0.2232], ["Ga", 0.25, 0.75, 0.2232], ["Ga", 0.5, 0.0, 0.2232], ["Ga", 0.75, 0.25, 0.2232], ["Ga", 0.5, 0.5, 0.2232], ["Ga", 0.75, 0.75, 0.2232], ["P", 0.125, 0.375, 0.186], ["P", 0.375, 0.125, 0.186], ["P", 0.125, 0.875, 0.186], ["P", 0.375, 0.625, 0.186], ["P", 0.625, 0.375, 0.186], ["P", 0.875, 0.125, 0.186], ["P", 0.625, 0.875, 0.186], ["P", 0.875, 0.625, 0.186], ["Ga", 0.0, 0.25, 0.1488], ["Ga", 0.25, 0.0, 0.1488], ["Ga", 0.0, 0.75, 0.1488], ["Ga", 0.25, 0.5, 0.1488], ["Ga", 0.5, 0.25, 0.1488], ["Ga", 0.75, 0.0, 0.1488], ["Ga", 0.5, 0.75, 0.1488], ["Ga", 0.75, 0.5, 0.1488], ["P", 0.125, 0.125, 0.1116], ["P", 0.375, 0.375, 0.1116], ["P", 0.125, 0.625, 0.1116], ["P", 0.375, 0.875, 0.1116], ["P", 0.625, 0.125, 0.1116], ["P", 0.875, 0.375, 0.1116], ["P", 0.625, 0.625, 0.1116], ["P", 0.875, 0.875, 0.1116], ["Ga", 0.0032, 0.9985, 0.0745], ["Ga", 0.2552, 0.2488, 0.0743], ["Ga", 0.9988, 0.5034, 0.0736], ["Ga", 0.2444, 0.7541, 0.0746], ["Ga", 0.4988, 0.0013, 0.0739], ["Ga", 0.7549, 0.2477, 0.075], ["Ga", 0.5063, 0.4949, 0.0729], ["Ga", 0.7517, 0.7467, 0.074], ["P", 0.1231, 0.3715, 0.0367], ["P", 0.3865, 0.1339, 0.0353], ["P", 0.1246, 0.8782, 0.0347], ["P", 0.3794, 0.6375, 0.0382], ["P", 0.6414, 0.3687, 0.0357], ["P", 0.8824, 0.1267, 0.0379], ["P", 0.6251, 0.8732, 0.038], ["P", 0.8796, 0.6304, 0.0333], ["Ga", 0.0172, 0.2233, 0.9969], ["Ga", 0.2463, 0.0193, 0.0006], ["Ga", 0.9671, 0.7905, 0.996], ["Ga", 0.2572, 0.5031, 0.0085], ["Ga", 0.5454, 0.2275, 0.9966], ["Ga", 0.7542, 0.999, 0.0042], ["Ga", 0.5277, 0.7397, 0.9979], ["Ga", 0.7445, 0.513, 0.9964], ["O", 0.8905, 0.5566, 0.8087], ["O", 0.3968, 0.0887, 0.7746], ["Sr", 0.2602, 0.7562, 0.9546], ["Sr", 0.7873, 0.5431, 0.6145], ["Sr", 0.4385, 0.4799, 0.6187], ["Sr", 0.7353, 0.7888, 0.7848], ["Sr", 0.0045, 0.9195, 0.7092], ["O", 0.143, 0.1316, 0.9797], ["O", 0.0017, 0.547, 0.5929], ["Sr", 0.6995, 0.4291, 0.4518], ["Sr", 0.8124, 0.5195, 0.8766], ["Nb", 0.0174, 0.6763, 0.8109], ["O", 0.469, 0.346, 0.5664], ["Nb", 0.3144, 0.2356, 0.7829], ["O", 0.2337, 0.7505, 0.4574], ["O", 0.463, 0.3001, 0.6612], ["O", 0.3426, 0.0319, 0.5988], ["Sr", 0.4841, 0.2512, 0.42], ["Sr", 0.6944, 0.4083, 0.798], ["O", 0.4882, 0.6829, 0.6422], ["O", 0.5512, 0.2836, 0.4824], ["O", 0.2456, 0.631, 0.5704], ["O", 0.732, 0.3177, 0.613], ["O", 0.9701, 0.7654, 0.8517], ["O", 0.7758, 0.9911, 0.8219], ["Sr", 0.7744, 0.1319, 0.7644], ["O", 0.6799, 0.8901, 0.4737], ["O", 0.621, 0.0967, 0.8829], ["O", 0.3627, 0.6635, 0.7291], ["O", 0.2544, 0.5056, 0.9593], ["O", 0.8814, 0.8729, 0.3925], ["O", 0.2888, 0.3111, 0.8885], ["Sr", 0.5125, 0.1732, 0.6055], ["O", 0.1694, 0.4258, 0.4869], ["Nb", 0.1432, 0.6197, 0.6105], ["Sr", 0.0077, 0.5392, 0.5229], ["O", 0.9704, 0.2911, 0.9546], ["O", 0.6715, 0.9874, 0.6385], ["Sr", 0.3181, 0.7748, 0.6716], ["Sr", 0.8464, 0.1174, 0.6078], ["O", 0.2393, 0.7342, 0.8895], ["O", 0.1194, 0.7689, 0.6343], ["Sr", 0.3853, 0.1246, 0.6984], ["Sr", 0.5603, 0.8285, 0.601], ["O", 0.3615, 0.9669, 0.5042], ["Sr", 0.6798, 0.3253, 0.6794], ["O", 0.7442, 0.3158, 0.8732], ["O", 0.9128, 0.4021, 0.3984], ["O", 0.2315, 0.5312, 0.6452], ["Sr", 0.259, 0.4795, 0.7114], ["Sr", 0.7156, 0.6869, 0.5135], ["Nb", 0.653, 0.9667, 0.6888], ["Sr", 0.7271, 0.0104, 0.4219], ["O", 0.1182, 0.9905, 0.8777], ["O", 0.9093, 0.2105, 0.8256], ["O", 0.6376, 0.1198, 0.7095], ["Sr", 0.0599, 0.232, 0.8831], ["O", 0.0343, 0.7344, 0.9536], ["O", 0.8038, 0.4677, 0.5068], ["Sr", 0.5045, 0.3025, 0.8655], ["Sr", 0.5092, 0.7679, 0.4431], ["Sr", 0.4028, 0.4247, 0.5109], ["O", 0.8551, 0.9023, 0.9756], ["O", 0.873, 0.0987, 0.8943], ["Sr", 0.4615, 0.6094, 0.7979], ["O", 0.5647, 0.5218, 0.8624], ["O", 0.5012, 0.0203, 0.4189], ["Sr", 0.5812, 0.6633, 0.7041], ["Sr", 0.0226, 0.2335, 0.7096], ["O", 0.6407, 0.201, 0.8149], ["Sr", 0.8673, 0.5471, 0.7293], ["O", 0.2596, 0.2696, 0.4186], ["Sr", 0.0668, 0.2538, 0.4525], ["Sr", 0.2218, 0.0864, 0.5421], ["Sr", 0.5138, 0.9722, 0.9293], ["O", 0.7395, 0.5358, 0.6774], ["O", 0.2271, 0.9598, 0.6977], ["O", 0.5211, 0.8195, 0.7914], ["O", 0.2035, 0.8559, 0.8137], ["O", 0.7241, 0.2327, 0.417], ["O", 0.0976, 0.0904, 0.3946], ["Sr", 0.5622, 0.0565, 0.5025], ["Sr", 0.0212, 0.3708, 0.7916], ["O", 0.4128, 0.3649, 0.7992], ["Sr", 0.9456, 0.8964, 0.9108], ["O", 0.4861, 0.757, 0.9499], ["O", 0.6009, 0.5928, 0.9924], ["O", 0.8184, 0.3345, 0.7453], ["O", 0.5128, 0.3031, 0.9525], ["Sr", 0.3163, 0.7551, 0.517], ["O", 0.483, 0.4811, 0.4183], ["O", 0.06, 0.4475, 0.7295], ["O", 0.1776, 0.2156, 0.812], ["O", 0.646, 0.0983, 0.9777], ["O", 0.9695, 0.0848, 0.6633], ["O", 0.3476, 0.8439, 0.3919], ["O", 0.7585, 0.8643, 0.7156], ["O", 0.6544, 0.5915, 0.7642], ["O", 0.7741, 0.4877, 0.9468], ["Sr", 0.0201, 0.7732, 0.4455], ["O", 0.7061, 0.0952, 0.5516], ["O", 0.2605, 0.2681, 0.7355], ["O", 0.4982, 0.9043, 0.6959], ["O", 0.1197, 0.6246, 0.3922], ["O", 0.6556, 0.6601, 0.3968], ["O", 0.0219, 0.4574, 0.8863], ["O", 0.0304, 0.0399, 0.5725], ["Nb", 0.2394, 0.8804, 0.8633], ["Sr", 0.3362, 0.8684, 0.7572], ["Sr", 0.2658, 0.5293, 0.4362], ["Sr", 0.5336, 0.0033, 0.8245], ["Sr", 0.1422, 0.9957, 0.6281], ["Sr", 0.6863, 0.3194, 0.5448], ["O", 0.389, 0.9517, 0.8715], ["Sr", 0.5359, 0.5374, 0.9316], ["Sr", 0.0092, 0.5055, 0.9492], ["O", 0.69, 0.6889, 0.5759], ["Sr", 0.9129, 0.9634, 0.5223], ["Sr", 0.2937, 0.2695, 0.9487], ["O", 0.981, 0.0741, 0.7513], ["O", 0.3231, 0.9665, 0.96], ["O", 0.9425, 0.7406, 0.5031], ["O", 0.073, 0.0528, 0.4815], ["Nb", 0.7672, 0.1461, 0.8538], ["Sr", 0.0157, 0.0088, 0.8112], ["O", 0.9782, 0.7677, 0.7691], ["Sr", 0.2243, 0.5122, 0.8727], ["Sr", 0.7598, 0.249, 0.9367], ["O", 0.1557, 0.5752, 0.8114], ["O", 0.4859, 0.6328, 0.4946], ["Sr", 0.2577, 0.9796, 0.4464]]}, "structure_after_r2scan": {"lattice_angstrom": [[10.9, 0.0, 0.0], [0.0, 10.9, 0.0], [0.0, 0.0, 36.629]], "sites_fractional": [["Ga", 0.9888, 0.9887, 0.3677], ["Ga", 0.2022, 0.2112, 0.3751], ["Ga", 0.0096, 0.5037, 0.3683], ["Ga", 0.2332, 0.7379, 0.3695], ["Ga", 0.452, 0.9641, 0.374], ["Ga", 0.7946, 0.2932, 0.3768], ["Ga", 0.5421, 0.5442, 0.3754], ["Ga", 0.7595, 0.7579, 0.3687], ["P", 0.1266, 0.3661, 0.3345], ["P", 0.3642, 0.1217, 0.338], ["P", 0.1202, 0.8701, 0.3325], ["P", 0.3792, 0.6211, 0.3364], ["P", 0.6363, 0.3854, 0.3388], ["P", 0.8689, 0.1319, 0.3362], ["P", 0.6185, 0.8813, 0.3365], ["P", 0.8772, 0.626, 0.3331], ["Ga", 0.9982, 0.2483, 0.2972], ["Ga", 0.2487, 0.9991, 0.2973], ["Ga", 0.9985, 0.7482, 0.2957], ["Ga", 0.2538, 0.4961, 0.2985], ["Ga", 0.5018, 0.2524, 0.3007], ["Ga", 0.746, 0.0036, 0.2984], ["Ga", 0.4985, 0.7495, 0.2982], ["Ga", 0.7503, 0.5005, 0.297], ["P", 0.125, 0.125, 0.2604], ["P", 0.375, 0.375, 0.2604], ["P", 0.125, 0.625, 0.2604], ["P", 0.375, 0.875, 0.2604], ["P", 0.625, 0.125, 0.2604], ["P", 0.875, 0.375, 0.2604], ["P", 0.625, 0.625, 0.2604], ["P", 0.875, 0.875, 0.2604], ["Ga", 0.0, 0.0, 0.2232], ["Ga", 0.25, 0.25, 0.2232], ["Ga", 0.0, 0.5, 0.2232], ["Ga", 0.25, 0.75, 0.2232], ["Ga", 0.5, 0.0, 0.2232], ["Ga", 0.75, 0.25, 0.2232], ["Ga", 0.5, 0.5, 0.2232], ["Ga", 0.75, 0.75, 0.2232], ["P", 0.125, 0.375, 0.186], ["P", 0.375, 0.125, 0.186], ["P", 0.125, 0.875, 0.186], ["P", 0.375, 0.625, 0.186], ["P", 0.625, 0.375, 0.186], ["P", 0.875, 0.125, 0.186], ["P", 0.625, 0.875, 0.186], ["P", 0.875, 0.625, 0.186], ["Ga", 0.0, 0.25, 0.1488], ["Ga", 0.25, 0.0, 0.1488], ["Ga", 0.0, 0.75, 0.1488], ["Ga", 0.25, 0.5, 0.1488], ["Ga", 0.5, 0.25, 0.1488], ["Ga", 0.75, 0.0, 0.1488], ["Ga", 0.5, 0.75, 0.1488], ["Ga", 0.75, 0.5, 0.1488], ["P", 0.125, 0.125, 0.1116], ["P", 0.375, 0.375, 0.1116], ["P", 0.125, 0.625, 0.1116], ["P", 0.375, 0.875, 0.1116], ["P", 0.625, 0.125, 0.1116], ["P", 0.875, 0.375, 0.1116], ["P", 0.625, 0.625, 0.1116], ["P", 0.875, 0.875, 0.1116], ["Ga", 0.0018, 0.9992, 0.0741], ["Ga", 0.255, 0.2483, 0.0742], ["Ga", 0.9981, 0.5041, 0.0739], ["Ga", 0.2448, 0.7526, 0.0748], ["Ga", 0.4993, 0.0005, 0.0744], ["Ga", 0.7517, 0.2494, 0.0745], ["Ga", 0.5061, 0.4937, 0.0729], ["Ga", 0.751, 0.7463, 0.074], ["P", 0.1218, 0.3723, 0.0375], ["P", 0.3837, 0.1279, 0.036], ["P", 0.1202, 0.8719, 0.0359], ["P", 0.3794, 0.6348, 0.0388], ["P", 0.6357, 0.3673, 0.0346], ["P", 0.8776, 0.1272, 0.0375], ["P", 0.6211, 0.8704, 0.0383], ["P", 0.8772, 0.628, 0.0343], ["Ga", 0.0175, 0.2269, 0.9983], ["Ga", 0.2431, 0.0087, 0.0022], ["Ga", 0.9636, 0.7852, 0.9962], ["Ga", 0.2538, 0.5045, 0.0082], ["Ga", 0.535, 0.2221, 0.996], ["Ga", 0.749, 0.9957, 0.0043], ["Ga", 0.5223, 0.7351, 0.998], ["Ga", 0.7459, 0.5108, 0.9962], ["O", 0.8404, 0.5576, 0.8088], ["O", 0.3631, 0.1278, 0.7759], ["Sr", 0.2499, 0.7531, 0.9475], ["Sr", 0.7387, 0.5521, 0.6126], ["Sr", 0.3867, 0.478, 0.6187], ["Sr", 0.6851, 0.7994, 0.7805], ["Sr", 0.952, 0.9168, 0.7063], ["O", 0.1381, 0.1241, 0.9854], ["O", 0.9543, 0.558, 0.5951], ["Sr", 0.6817, 0.4284, 0.4521], ["Sr", 0.7853, 0.5029, 0.8782], ["Nb", 0.9724, 0.6686, 0.8073], ["O", 0.4337, 0.344, 0.5662], ["Nb", 0.2836, 0.2778, 0.782], ["O", 0.198, 0.7638, 0.4518], ["O", 0.4382, 0.2983, 0.6569], ["O", 0.3219, 0.0131, 0.5991], ["Sr", 0.4744, 0.2506, 0.4186], ["Sr", 0.6124, 0.4306, 0.8011], ["O", 0.4377, 0.6867, 0.6388], ["O", 0.5324, 0.2852, 0.482], ["O", 0.1943, 0.6293, 0.57], ["O", 0.6997, 0.3163, 0.6101], ["O", 0.9539, 0.7664, 0.8483], ["O", 0.734, 0.9865, 0.8205], ["Sr", 0.7276, 0.1426, 0.7657], ["O", 0.6713, 0.8868, 0.4727], ["O", 0.5943, 0.0795, 0.8829], ["O", 0.3061, 0.6975, 0.7252], ["O", 0.2548, 0.5075, 0.9594], ["O", 0.8776, 0.8723, 0.3925], ["O", 0.2697, 0.2991, 0.8879], ["Sr", 0.4841, 0.1735, 0.6043], ["O", 0.1481, 0.4435, 0.4855], ["Nb", 0.0982, 0.6264, 0.6116], ["Sr", 0.9899, 0.5396, 0.5257], ["O", 0.9924, 0.2863, 0.9525], ["O", 0.632, 0.9961, 0.6346], ["Sr", 0.2822, 0.8054, 0.6672], ["Sr", 0.8158, 0.1182, 0.6043], ["O", 0.2127, 0.7096, 0.8818], ["O", 0.0804, 0.7782, 0.6353], ["Sr", 0.3635, 0.1522, 0.6988], ["Sr", 0.5088, 0.8362, 0.5973], ["O", 0.3469, 0.9556, 0.5028], ["Sr", 0.6526, 0.325, 0.6757], ["O", 0.733, 0.2958, 0.8803], ["O", 0.9115, 0.4015, 0.3981], ["O", 0.1796, 0.5298, 0.6458], ["Sr", 0.1771, 0.5144, 0.7143], ["Sr", 0.7151, 0.701, 0.5142], ["Nb", 0.6169, 0.9753, 0.6848], ["Sr", 0.7229, 0.0108, 0.4213], ["O", 0.0958, 0.9758, 0.8754], ["O", 0.887, 0.1856, 0.827], ["O", 0.6072, 0.1257, 0.7076], ["Sr", 0.0437, 0.2192, 0.8787], ["O", 0.0278, 0.7282, 0.9536], ["O", 0.7802, 0.48, 0.5077], ["Sr", 0.4964, 0.2891, 0.8779], ["Sr", 0.4948, 0.7758, 0.4446], ["Sr", 0.3716, 0.4185, 0.5098], ["O", 0.8507, 0.8971, 0.9766], ["O", 0.8497, 0.081, 0.8955], ["Sr", 0.3872, 0.6523, 0.7856], ["O", 0.5606, 0.5021, 0.8713], ["O", 0.4995, 0.0213, 0.4192], ["Sr", 0.5347, 0.6731, 0.6993], ["Sr", 0.0246, 0.2075, 0.7071], ["O", 0.6122, 0.2118, 0.8207], ["Sr", 0.8047, 0.5403, 0.7305], ["O", 0.2521, 0.2749, 0.4187], ["Sr", 0.0563, 0.2701, 0.4518], ["Sr", 0.2081, 0.0815, 0.5409], ["Sr", 0.4988, 0.9661, 0.9303], ["O", 0.6885, 0.5389, 0.6758], ["O", 0.1851, 0.0044, 0.6957], ["O", 0.477, 0.8514, 0.7842], ["O", 0.1872, 0.8564, 0.8085], ["O", 0.7192, 0.2336, 0.4174], ["O", 0.0926, 0.0916, 0.3947], ["Sr", 0.5478, 0.0539, 0.4993], ["Sr", 0.9503, 0.3597, 0.7897], ["O", 0.3744, 0.4109, 0.7993], ["Sr", 0.9281, 0.8828, 0.9104], ["O", 0.4725, 0.7542, 0.9509], ["O", 0.6079, 0.5972, 0.9892], ["O", 0.7446, 0.3492, 0.7538], ["O", 0.4901, 0.2934, 0.9524], ["Sr", 0.264, 0.7511, 0.5135], ["O", 0.4827, 0.4772, 0.4167], ["O", 0.9912, 0.4248, 0.7265], ["O", 0.1473, 0.2672, 0.8108], ["O", 0.6395, 0.0954, 0.9779], ["O", 0.9266, 0.0802, 0.6615], ["O", 0.3468, 0.8438, 0.3924], ["O", 0.7165, 0.8628, 0.7097], ["O", 0.5915, 0.6097, 0.7616], ["O", 0.7869, 0.4728, 0.9488], ["Sr", 0.9914, 0.7383, 0.4418], ["O", 0.7008, 0.1029, 0.5447], ["O", 0.239, 0.3054, 0.7334], ["O", 0.4592, 0.9212, 0.692], ["O", 0.1179, 0.6183, 0.3907], ["O", 0.6521, 0.6625, 0.3972], ["O", 0.0056, 0.4456, 0.8786], ["O", 0.0108, 0.0515, 0.571], ["Nb", 0.212, 0.8631, 0.8591], ["Sr", 0.2947, 0.9135, 0.7522], ["Sr", 0.2686, 0.54, 0.4373], ["Sr", 0.4918, 0.0175, 0.825], ["Sr", 0.109, 0.0051, 0.6268], ["Sr", 0.6589, 0.323, 0.5431], ["O", 0.3616, 0.9262, 0.8716], ["Sr", 0.5045, 0.5308, 0.9346], ["Sr", 0.0149, 0.5028, 0.9414], ["O", 0.6553, 0.7057, 0.5739], ["Sr", 0.9024, 0.9794, 0.5193], ["Sr", 0.2659, 0.2636, 0.9491], ["O", 0.9361, 0.0727, 0.7502], ["O", 0.3077, 0.9616, 0.9595], ["O", 0.9375, 0.7445, 0.5043], ["O", 0.0718, 0.0794, 0.4847], ["Nb", 0.7421, 0.1354, 0.856], ["Sr", 0.9675, 0.9846, 0.8092], ["O", 0.9293, 0.7674, 0.7674], ["Sr", 0.2069, 0.4832, 0.8571], ["Sr", 0.7746, 0.2391, 0.941], ["O", 0.1119, 0.5736, 0.7998], ["O", 0.4214, 0.6253, 0.4879], ["Sr", 0.2327, 0.9829, 0.4455]]}, "definitions": "The barrier for holes is the channel's valence edge less the insulator's, and that for electrons is the insulator's conduction edge less the channel's. By our own rule, the glass's valence edge passes over one filled level for every 20 anions, which in oxides usually puts it 0.2 to 0.7 eV under the highest, and with nitrogen can put it further. Its conduction edge passes over up to as many empty levels that are spread over fewer than ten atoms.", "run_times": ["r²SCAN and HSE06 on the channel's crystal in our DFT code (8 atoms): 15 s on 16 vCPUs (AMD EPYC).", "melt, quench and vibrations of the glass with PET-MAD, 6 runs (94 atoms): 1,739 to 2,631 s each on 4 vCPUs (AMD EPYC).", "r²SCAN relaxation of the glass in our DFT code, 6 runs (94 atoms): 145 to 549 s each on 16 vCPUs (AMD EPYC, Intel Xeon).", "levels of the glass in our DFT code, once with HSE06 and twice with dielectric-dependent PBE0, 6 runs (94 atoms): 224 to 423 s each on 16 vCPUs (AMD EPYC, Intel Xeon).", "melt and quench of the insulator on the channel with PET-MAD, 10 runs (219 atoms): 458 to 4,685 s each on 16 vCPUs (AMD EPYC, Intel Xeon).", "r²SCAN relaxation of the stack in our DFT code, 10 runs (219 atoms): 253 to 476 s each on 16 vCPUs (AMD EPYC, Intel Xeon)."]}